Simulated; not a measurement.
{"molecule": "TiCl2(OMe)2", "what": "How dichlorodimethoxotitanium ionises, takes up an electron and breaks into ions, in the gas", "formula": "C2H6Cl2O2Ti", "ligands": {"OMe": "methoxo"}, "about": "Each species is calculated as one molecule in vacuum, in its lowest form found. Molecules are chosen to fill series, and some have never been made.", "series": ["The ions of MCl2(OMe)2, in the gas", "The ions of TiCl2X2, in the gas", "The ions of TiClₙ(OMe)2, in the gas", "The ions of TiCl₄₋ₙ(OMe)ₙ, in the gas", "The ions of TiCl2(OMe)ₙ, in the gas", "Ions by the loss of Cl from MCl2(OMe)2, in the gas", "Ions by the loss of Cl from TiCl2X2, in the gas", "Ions by the loss of Cl from TiCl₄₋ₙ(OMe)ₙ, in the gas", "Ions by the loss of Cl from TiCl2(OMe)ₙ, in the gas", "Ions by the loss of OMe from MCl2(OMe)2, in the gas", "Ions by the loss of X from TiCl2X2, in the gas", "Ions by the loss of OMe from TiClₙ(OMe)2, in the gas", "Ions by the loss of OMe from TiCl₄₋ₙ(OMe)ₙ, in the gas"], "method": {"program": "PySCF 2.15.1, with density fitting. Our own code converges most of its orbitals, by direct minimisation, moves the atoms, and does some of its sums in a faster order.", "structures": "Relaxed in ωB97X-D3(BJ) and def2-TZVP (def2-SVP on C and H past 12 atoms), with core potentials beyond Kr, and with diffuse s and p functions for an anion. Differences of its forces gave the harmonic vibrations. Hirshfeld's charges and spins rest on spherical, spin-restricted Hartree–Fock atoms in their ground configurations, with fractional fillings.", "search": "A neutral's shapes, conformers and spins were searched with the learned potential OrbMol-v2, and then with DFT. Each ion was relaxed in its likely spins, first in def2-SVP, from the neutral's structure, from forms that the potential proposed and, with up to 8 atoms, from stretched and bent ones. It's the lowest form that any start reached, even if its bonds changed. Other isomers weren't searched for, and may lie lower.", "energies": "Differences of single points on those structures, with all electrons and scalar relativity (X2C), in x2c-TZVPPall with diffuse s, p and d functions (on H, x2c-TZVPall with a diffuse s). Each electronic state is the lowest found in ωB97X-D3(BJ), and the other methods start from it. Open shells are unrestricted, and so is a singlet where that was found to lower it. The main method is ωB97M-V, whose VV10 term is added after convergence, and B2GP-PLYP is a double hybrid. Each species has the spin that is lowest in ωB97M-V, unless all three other functionals put another lower. PBE0, and r²SCAN more so, tend to spread a hole or an extra electron too widely, which makes such ions too stable. An anion counts only if it holds its electron, in ωB97M-V and at its own structure, since the energy of one that doesn't depends on the basis.", "CCSD(T)": "On BHandHLYP's determinant of the same state, in x2c-QZVPPall with diffuse s to f functions (on H, x2c-TZVPPall with diffuse s and p). The empty orbitals are cut to the natural ones with fillings over about 10⁻⁴, and MP2 adds the rest. The valence is correlated, with the outer core of groups 1 to 12 and the filled d shell of groups 13 and 14. It isn't extrapolated to a complete basis.", "shared_terms": "Every method's value includes the same spin–orbit shift, from two-component X2C with Boettger's screening, in a split-valence basis, with 30% exact and 70% non-collinear Slater exchange, whose spin part is scaled where a transition metal's spin would otherwise change. In tests that scaling itself lowered a state by up to 0.14 eV (2% of an ionisation energy), and which states had it isn't recorded. The shift can also miss much of a degenerate level's lowering, which matters most in small radicals of heavy metals. Adiabatic values and thresholds are for 0 K, with the same unscaled zero-point energies. Vertical ones have none. An affinity is positive where the anion lies below the neutral.", "neutrals_whose_search_was_refined_in_PBE0-D3(BJ)_in_dft": ["TiCl(OMe)2", "TiCl2(OMe)", "OCH3"]}, "checks_against_measurements": ["On 24 measured vertical ionisation energies of transition metals' compounds (d⁰ and d¹⁰ halides and oxides, metallocenes and two carbonyls), ωB97M-V is off by a mean of 0.22 eV (2.3%), which passes the limit of 5% that was set beforehand, as do its trends. It had no case like this one, so this counts as unchecked.", "On 23 measured adiabatic ionisation energies of transition metals' compounds (small oxides, carbonyls, Cp compounds and three monofluorides), ωB97M-V is off by a mean of 0.22 eV (2.9%), which passes the limit of 5% that was set beforehand, as do its trends. It had no case like this one, so this counts as unchecked.", "On 36 measured adiabatic electron affinities of transition metals' compounds (mostly oxides and carbonyls, with only two halides), ωB97M-V is off by a mean of 0.20 eV (9.8%), which passes the limit of 12% that was set beforehand, as do its trends. It had no case like this one, so this counts as unchecked.", "On 14 measured vertical detachment energies (two thirds of them of metal halides' closed-shell anions), ωB97M-V is off by a mean of 0.13 eV (2.7%), but that is too few to judge. It gave no value for 1 more. Its mean signed error is -2.0%, and its largest is 0.22 eV. Its differences between related molecules are 17% off, and 5 of the 5 that are clearly not zero have the right sign. The other methods' mean errors are PBE0-D3(BJ) 11.1% on 14, r²SCAN-D4 15.0% on 14, B2GP-PLYP-D3(BJ) 5.4% on 14, CCSD(T) 1.2% on 14.", "On 16 measured thresholds of dissociative ionisation (of halomethanes, three hydrides and three carbonyls), ωB97M-V is off by a mean of 0.25 eV (2.1%), which passes the limit of 3% that was set beforehand, as do its trends. It had no case like this one, so this counts as unchecked.", "Vertical affinities and the other thresholds have no check of their own."], "check_of_the_search": "120 of these molecules, of up to 25 atoms, were drawn at random and calculated again from other starts, with twice the search. Of 63 main-group ones, 59 kept their ionisation energies and adiabatic affinity within 0.05 eV (about 0.5% of an ionisation energy), and in 1 a value changed by over 0.2 eV or only one search found the ion. Of 57 with a transition metal, 54 kept their ionisation energies and adiabatic affinity within 0.05 eV (about 0.5% of an ionisation energy), and in none a value changed by over 0.2 eV or only one search found the ion.", "check_in_a_second_code": "Psi4 1.11 repeated ωB97M-V's single points for 56 small molecules drawn at random, from its own first guess and with no search for the electronic state. Of 99 adiabatic ionisation energies and affinities, 88 agree within 0.02 eV (about 0.2% of an ionisation energy, or 1% of an affinity), and 9 differ by over 0.1 eV. In 8 of those Psi4's total energies are the higher, as they would be if it stopped in a higher state. The median difference is 0.3 meV. ", "doubts": ["Some of these results are doubtful; see the notes after them."], "ionisation": {"vertical_ionisation_energy": {"eV": {"ωB97M-V": 10.76, "PBE0-D3(BJ)": 10.31, "r²SCAN-D4": 9.96, "B2GP-PLYP-D3(BJ)": 10.79, "CCSD(T)": 10.8}, "agreement": "They agree on its sign, and span 0.84 eV (8% of ωB97M-V's).", "of_which_eV": {"spin–orbit": -0.01}}, "adiabatic_ionisation_energy": {"eV": {"ωB97M-V": 9.98, "PBE0-D3(BJ)": 9.82, "r²SCAN-D4": 9.69, "B2GP-PLYP-D3(BJ)": 10.01, "CCSD(T)": 10.12}, "agreement": "They agree on its sign, and span 0.43 eV (4% of ωB97M-V's).", "of_which_eV": {"zero-point": -0.09, "spin–orbit": 0.0}}, "the_ion's_relaxation_from_the_neutral's_structure_in_ωB97M-V_eV": -0.7, "the_orbital_that_is_emptied_in_ωB97M-V": {"percent_on": {"Cl 3p": 50, "O 2p": 38, "H 1s": 7}, "rms_radius_Å": 2.3, "without_that_electron_it_is_a": "doublet"}}, "attachment": {"vertical_electron_affinity": {"eV": {"ωB97M-V": 0.96, "PBE0-D3(BJ)": 0.79, "r²SCAN-D4": 0.48, "B2GP-PLYP-D3(BJ)": 0.59, "CCSD(T)": 0.7}, "agreement": "They agree on its sign, and span 0.48 eV (50% of ωB97M-V's).", "of_which_eV": {"spin–orbit": 0.0}}, "adiabatic_electron_affinity": {"eV": {"ωB97M-V": 1.83, "PBE0-D3(BJ)": 1.59, "r²SCAN-D4": 1.24, "B2GP-PLYP-D3(BJ)": 1.42, "CCSD(T)": 1.47}, "agreement": "They agree on its sign, and span 0.59 eV (32% of ωB97M-V's).", "of_which_eV": {"zero-point": 0.07, "spin–orbit": 0.0}}, "anion's_vertical_detachment_energy": {"eV": {"ωB97M-V": 2.49, "PBE0-D3(BJ)": 2.23, "r²SCAN-D4": 1.77, "B2GP-PLYP-D3(BJ)": 2.03, "CCSD(T)": 2.14}, "agreement": "They agree on its sign, and span 0.72 eV (29% of ωB97M-V's).", "of_which_eV": {"spin–orbit": 0.0}}, "the_ion's_relaxation_from_the_neutral's_structure_in_ωB97M-V_eV": -0.79, "the_extra_electron's_orbital_in_the_relaxed_anion_in_ωB97M-V": {"percent_on": {"Ti 3d": 76, "Cl 3p": 12, "beyond the free atoms' filled and partly filled shells": 9}, "rms_radius_Å": 1.3, "without_that_electron_it_is_a": "singlet"}}, "breaking": {"a_threshold_is": "The least energy that an electron has to bring, for two parts at rest in their lowest forms. An ion can appear later than that, since no barrier or rate of breaking is calculated, and attachment happens only at the molecule's resonances, which aren't calculated either. A negative threshold means that the step gives out energy. To break a bond into neutrals or an ion pair, an electron usually has to excite the molecule first, which can take several eV more than the energy given. Only the breaks that are listed were calculated, and another, such as one within a ligand or the loss of H2 or HX, may need less.", "breaks": [{"parts": [{"species": "TiCl(OMe)2", "name": "chlorodimethoxotitanium", "spins": {"TiCl(OMe)2": "doublet", "TiCl(OMe)2⁺": "singlet", "TiCl(OMe)2⁻": "triplet"}, "in_ωB97M-V_eV": {"adiabatic ionisation energy": 7.52, "adiabatic electron affinity": 0.62}}, {"species": "Cl", "name": "chlorine atom", "spins": {"Cl": "doublet", "Cl⁺": "triplet", "Cl⁻": "singlet"}, "in_ωB97M-V_eV": {"adiabatic ionisation energy": 12.99, "adiabatic electron affinity": 3.59}}], "thresholds": [{"bond dissociation energy at 0 K": "TiCl2(OMe)2 → TiCl(OMe)2 + Cl", "eV": {"ωB97M-V": 3.97, "PBE0-D3(BJ)": 4.1, "r²SCAN-D4": 4.42, "B2GP-PLYP-D3(BJ)": 4.26, "CCSD(T)": 4.23}, "agreement": "They agree on its sign, and span 0.45 eV (11% of ωB97M-V's).", "of_which_eV": {"zero-point": -0.06, "spin–orbit": -0.04}}, {"dissociative ionisation": "e⁻ + TiCl2(OMe)2 → TiCl(OMe)2⁺ + Cl + 2 e⁻", "eV": {"ωB97M-V": 11.49, "PBE0-D3(BJ)": 11.46, "r²SCAN-D4": 11.52, "B2GP-PLYP-D3(BJ)": 11.42, "CCSD(T)": 11.51}, "agreement": "They agree on its sign, and span 0.10 eV (1% of ωB97M-V's).", "of_which_eV": {"zero-point": -0.02, "spin–orbit": -0.04}, "dissociation_energy_of_TiCl2(OMe)2⁺_into_these_in_ωB97M-V_eV": 1.51}, {"dissociative ionisation": "e⁻ + TiCl2(OMe)2 → TiCl(OMe)2 + Cl⁺ + 2 e⁻", "eV": {"ωB97M-V": 16.95, "PBE0-D3(BJ)": 17.07, "r²SCAN-D4": 17.45, "B2GP-PLYP-D3(BJ)": 17.15, "CCSD(T)": 17.13}, "agreement": "They agree on its sign, and span 0.50 eV (3% of ωB97M-V's).", "of_which_eV": {"zero-point": -0.06, "spin–orbit": -0.01}, "dissociation_energy_of_TiCl2(OMe)2⁺_into_these_in_ωB97M-V_eV": 6.98}, {"dissociative attachment": "e⁻ + TiCl2(OMe)2 → TiCl(OMe)2⁻ + Cl", "eV": {"ωB97M-V": 3.35, "PBE0-D3(BJ)": 3.52, "r²SCAN-D4": 3.98, "B2GP-PLYP-D3(BJ)": 3.8, "CCSD(T)": 3.8}, "agreement": "They agree on its sign, and span 0.63 eV (19% of ωB97M-V's).", "of_which_eV": {"zero-point": -0.14, "spin–orbit": -0.04}, "dissociation_energy_of_TiCl2(OMe)2⁻_into_these_in_ωB97M-V_eV": 5.18}, {"dissociative attachment": "e⁻ + TiCl2(OMe)2 → TiCl(OMe)2 + Cl⁻", "eV": {"ωB97M-V": 0.38, "PBE0-D3(BJ)": 0.58, "r²SCAN-D4": 0.85, "B2GP-PLYP-D3(BJ)": 0.75, "CCSD(T)": 0.71}, "agreement": "They agree on its sign, and span 0.47 eV (124% of ωB97M-V's).", "of_which_eV": {"zero-point": -0.06, "spin–orbit": 0.0}, "dissociation_energy_of_TiCl2(OMe)2⁻_into_these_in_ωB97M-V_eV": 2.21}, {"ion pair": "e⁻ + TiCl2(OMe)2 → TiCl(OMe)2⁺ + Cl⁻ + e⁻", "eV": {"ωB97M-V": 7.9, "PBE0-D3(BJ)": 7.94, "r²SCAN-D4": 7.94, "B2GP-PLYP-D3(BJ)": 7.91, "CCSD(T)": 7.98}, "agreement": "They agree on its sign, and span 0.08 eV (1% of ωB97M-V's).", "of_which_eV": {"zero-point": -0.02, "spin–orbit": 0.0}}]}, {"parts": [{"species": "TiCl2(OMe)", "name": "dichloro(methoxo)titanium", "spins": {"TiCl2(OMe)": "doublet"}, "notes": ["Its ions weren't calculated here."]}, {"species": "OCH3", "name": "methoxy radical", "spins": {"OCH3": "doublet", "OCH3⁺": "singlet", "OCH3⁻": "singlet"}, "in_ωB97M-V_eV": {"adiabatic ionisation energy, to OCH3⁺ (rearranged)": 7.17, "adiabatic electron affinity": 1.46}, "notes": ["OCH3⁺ has 1 stretched or broken C–H bond (1.89 Å) and 1 new O–H contact at a bonding distance (0.98 Å).", "In the search's def2-SVP, the lowest form with the neutral's bonds is a triplet 3.5 eV higher, which may not be a minimum."]}], "thresholds": [{"bond dissociation energy at 0 K": "TiCl2(OMe)2 → TiCl2(OMe) + OCH3", "eV": {"ωB97M-V": 3.78, "PBE0-D3(BJ)": 3.83, "r²SCAN-D4": 4.11, "B2GP-PLYP-D3(BJ)": 4.19, "CCSD(T)": 4.24}, "agreement": "They agree on its sign, and span 0.46 eV (12% of ωB97M-V's).", "of_which_eV": {"zero-point": -0.16, "spin–orbit": 0.0}}, {"dissociative ionisation": "e⁻ + TiCl2(OMe)2 → TiCl2(OMe) + OCH3⁺ (rearranged) + 2 e⁻", "eV": {"ωB97M-V": 10.96, "PBE0-D3(BJ)": 11.19, "r²SCAN-D4": 11.55, "B2GP-PLYP-D3(BJ)": 11.36, "CCSD(T)": 11.38}, "agreement": "They agree on its sign, and span 0.59 eV (5% of ωB97M-V's).", "of_which_eV": {"zero-point": -0.05, "spin–orbit": 0.0}, "dissociation_energy_of_TiCl2(OMe)2⁺_into_these_in_ωB97M-V_eV": 0.98}, {"dissociative attachment": "e⁻ + TiCl2(OMe)2 → TiCl2(OMe) + OCH3⁻", "eV": {"ωB97M-V": 2.32, "PBE0-D3(BJ)": 2.45, "r²SCAN-D4": 2.72, "B2GP-PLYP-D3(BJ)": 2.69, "CCSD(T)": 2.7}, "agreement": "They agree on its sign, and span 0.40 eV (17% of ωB97M-V's).", "of_which_eV": {"zero-point": -0.19, "spin–orbit": 0.0}, "dissociation_energy_of_TiCl2(OMe)2⁻_into_these_in_ωB97M-V_eV": 4.15}]}], "notes": ["Some or all of the channels that give an ion of TiCl2(OMe) are missing here, and they may need much less than those given."]}, "structures": [{"species": "TiCl2(OMe)2", "spin": "singlet", "starts_relaxed": {"by the learned potential": 32, "by DFT": 1}, "in_ωB97X-D3(BJ)": {"parts": [{"part": "Ti", "count": 1, "Hirshfeld_charge_e": 0.55}, {"part": "Cl", "count": 2, "distances_Å": {"Ti–Cl": 2.212}, "Hirshfeld_charge_e": -0.2}, {"part": "OMe", "count": 1, "distances_Å": {"Ti–O": 1.738}, "Hirshfeld_charge_e": -0.07}, {"part": "OMe", "count": 1, "distances_Å": {"Ti–O": 1.751}, "Hirshfeld_charge_e": -0.08}], "angles_degrees": {"Cl–Ti–Cl": [111], "Cl–Ti–O": [108, 109, 110, 111], "O–Ti–O": [109]}, "zero_point_energy_eV": 2.369, "atoms_Å": "Ti 0.000 0.000 0.000; Cl -1.466 -1.629 -0.301; Cl 0.969 -0.162 1.982; C -1.854 2.458 0.240; O -0.863 1.507 -0.071; H -2.851 2.004 0.125; H -1.725 2.800 1.278; H -1.763 3.318 -0.442; C 1.714 0.725 -2.360; O 1.200 -0.016 -1.275; H 1.211 1.704 -2.433; H 2.795 0.881 -2.216; H 1.552 0.164 -3.294"}}, {"species": "TiCl2(OMe)2⁺", "spin": "doublet", "⟨S²⟩_in_ωB97M-V": 0.76, "starts_relaxed": {"by the learned potential": 28, "by DFT": 3}, "in_ωB97X-D3(BJ)": {"parts": [{"part": "Ti", "count": 1, "Hirshfeld_charge_e": 0.62, "Hirshfeld_spin": -0.01}, {"part": "Cl", "count": 2, "distances_Å": {"Ti–Cl": 2.149}, "Hirshfeld_charge_e": -0.06, "Hirshfeld_spin": 0.0}, {"part": "OMe", "count": 1, "distances_Å": {"Ti–O": 1.694}, "Hirshfeld_charge_e": 0.08, "Hirshfeld_spin": 0.04}, {"part": "OMe", "count": 1, "distances_Å": {"Ti–O": 2.023}, "Hirshfeld_charge_e": 0.4, "Hirshfeld_spin": 0.95}], "angles_degrees": {"Cl–Ti–Cl": [114], "Cl–Ti–O": [105, 107, 112, 113], "O–Ti–O": [105]}, "zero_point_energy_eV": 2.283, "atoms_Å": "Ti 0.000 0.000 0.000; Cl -1.092 -1.499 -1.086; Cl 0.916 -0.720 1.797; C -1.810 2.434 0.670; O -0.913 1.408 0.231; H -2.826 2.167 0.350; H -1.748 2.506 1.765; H -1.494 3.378 0.204; C 1.908 0.148 -2.484; O 1.507 0.533 -1.240; H 1.207 -0.519 -3.007; H 2.200 1.058 -3.057; H 2.913 -0.335 -2.339"}}, {"species": "TiCl2(OMe)2⁻", "spin": "doublet", "⟨S²⟩_in_ωB97M-V": 0.75, "starts_relaxed": {"by the learned potential": 28, "by DFT": 3}, "in_ωB97X-D3(BJ)": {"parts": [{"part": "Ti", "count": 1, "Hirshfeld_charge_e": 0.38, "Hirshfeld_spin": 0.9}, {"part": "Cl", "count": 2, "distances_Å": {"Ti–Cl": 2.354}, "Hirshfeld_charge_e": -0.39, "Hirshfeld_spin": 0.04}, {"part": "OMe", "count": 2, "distances_Å": {"Ti–O": 1.855}, "Hirshfeld_charge_e": -0.31, "Hirshfeld_spin": 0.01}], "angles_degrees": {"Cl–Ti–Cl": [107], "Cl–Ti–O": [108], "O–Ti–O": [119]}, "zero_point_energy_eV": 2.299, "atoms_Å": "Ti 0.000 0.000 0.000; Cl -1.529 -1.790 0.057; Cl 0.621 0.436 2.228; C -2.063 2.091 -0.124; O -0.907 1.490 -0.631; H -2.898 1.367 -0.038; H -1.889 2.524 0.881; H -2.396 2.911 -0.791; C 2.362 -1.648 -0.612; O 1.515 -0.574 -0.902; H 3.165 -1.723 -1.372; H 2.845 -1.531 0.378; H 1.814 -2.612 -0.606"}}], "notes_on_the_results": {"doubts": ["ωB97M-V is 0.46 eV from CCSD(T) for TiCl2(OMe)2 → TiCl2(OMe) + OCH3 (and over 0.35 eV for the anion's vertical detachment energy, the adiabatic electron affinity and 3 more thresholds), so the main value is unsure.", "CCSD(T) is unsure, since its triples move it by 0.78 eV for e⁻ + TiCl2(OMe)2 → TiCl(OMe)2⁻ + Cl (and over 0.6 eV for the anion's vertical detachment energy and 3 more thresholds).", "The singlet of TiCl(OMe)2⁻ lies too close to its triplet to be sure of its spin.", "The methods disagree on the spin of TiCl(OMe)2⁻: in CCSD(T) the singlet, at the neutral's structure, is 0.08 eV below the relaxed triplet that is given, in electronic energy."]}, "run_times": ["search over shapes, conformers and spins, with the learned potential OrbMol-v2 (13 atoms): 32 s on 4 vCPUs (AMD EPYC).", "ωB97X-D3(BJ) relaxations of a neutral species, with its vibrations, and its single points in four functionals and with spin–orbit coupling, and its ions at that structure, its Hartree–Fock orbitals and its dipole in small fields, in PySCF, 2 runs (12 to 13 atoms): 1,171 to 1,551 s each on 8 vCPUs (AMD EPYC).", "CCSD(T) in a quadruple-zeta basis, in PySCF, 6 runs (13 atoms): 1,117 to 11,540 s each on 32 vCPUs (AMD EPYC, Intel Xeon).", "search over the ions' shapes, conformers and spins, with the learned potential OrbMol-v2, 3 runs (5 to 13 atoms): 34 to 88 s each on 4 vCPUs (AMD EPYC, Intel Xeon).", "ωB97X-D3(BJ) relaxations of a cation, with its vibrations, and its single points in four functionals and with spin–orbit coupling, in PySCF, 2 runs (12 to 13 atoms): 838 to 1,426 s each on 8 vCPUs (AMD EPYC).", "ωB97X-D3(BJ) relaxations of an anion, with its vibrations, and its single points in four functionals and with spin–orbit coupling, in PySCF, 2 runs (12 to 13 atoms): 924 to 1,307 s each on 8 vCPUs (AMD EPYC).", "CCSD(T) in a quadruple-zeta basis, in PySCF, 7 runs (8 to 12 atoms): 450 to 6,018 s each on 16 vCPUs (AMD EPYC).", "ωB97X-D3(BJ) relaxations of a neutral species, with its vibrations, and its single points in four functionals and with spin–orbit coupling, and its ions at that structure, its Hartree–Fock orbitals and its dipole in small fields, in PySCF, 2 runs (1 to 5 atoms): 20 to 64 s each on 4 vCPUs (AMD EPYC).", "CCSD(T) in a quadruple-zeta basis, in PySCF, 6 runs (1 to 5 atoms): 6 to 30 s each on 4 vCPUs (AMD EPYC).", "ωB97X-D3(BJ) relaxations of a cation, with its vibrations, and its single points in four functionals and with spin–orbit coupling, in PySCF, 2 runs (1 to 5 atoms): 14 to 71 s each on 4 vCPUs (AMD EPYC).", "ωB97X-D3(BJ) relaxations of an anion, with its vibrations, and its single points in four functionals and with spin–orbit coupling, in PySCF, 2 runs (1 to 5 atoms): 13 to 70 s each on 4 vCPUs (AMD EPYC).", "ωB97X-D3(BJ) relaxations of a neutral species, with its vibrations, and its single points in four functionals and with spin–orbit coupling, in PySCF (8 atoms): 694 s on 4 vCPUs (AMD EPYC)."]}